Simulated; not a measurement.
{"formula": "Mn2OF3", "space_group": "Imma", "property": "relaxed structure and formation energy", "method": {"name": "r²SCAN+U (U = 1.7 eV on Mn)", "program": "dft", "known_error": "On oxides and halides with a U in our tests, it missed measured formation enthalpies by 0.03 eV per atom and volumes by 1% on average. Its competing phases and elements may have used one too. Put on one zero, their energies agreed within 0.13 meV per atom in nine of ten, but about one magnetic run in fifty ended in another state."}, "notes": ["A learned potential took the relaxation's first steps, and DFT finished it. No distortion of lower symmetry was looked for, except any that an order of spins or orbitals brings, so the crystal may be unstable against one.", "The hull is built from a list of measured and predicted phases of these elements, in the same method. Most of those were relaxed by a learned potential and then loosely by DFT, which in a few left the potential's cell as it was.", "The energies of the metals with a U, and of O₂, F₂ and Cl₂, each have a shift that is fitted to measured formation enthalpies.", "In our tests on fluorides of Cr and Co, the method favoured the metal's higher valence by about 0.2 eV per metal atom, which bears on the energy above the hull.", "A label such as Mn1 counts that element's sites, in the structure's order.", "The formation energy is relative to Mn's fitted energy, O₂'s fitted energy and F₂'s fitted energy.", "The relaxed crystal is itself among the listed phases, one from the Materials Project.", "In our tests on five chlorides and bromides, the gap in r²SCAN with a U was up to 1.5 eV too narrow. We have tested no fluoride, whose gap may be several eV too narrow.", "r²SCAN+U can choose the wrong magnetic order, or give one to a crystal that really has none."], "caution": "Some of these results are doubtful; see the notes after them.", "structure": {"cell": {"a": 6.246, "b": 6.862, "c": 6.685}, "sites": [["Mn", "4c", 0.25, 0.25, 0.25], ["Mn", "4e", 0, 0.25, 0.7109], ["O", "4e", 0, 0.25, 0.4123], ["F", "4e", 0, 0.25, 0.0284], ["F", "8g", 0.25, 0.5436, 0.25]], "relaxed_in": "r²SCAN+U (U = 1.7 eV on Mn)", "before_relaxation": {"source": "a calculated one from the Materials Project", "space_group": "Imma", "cell": {"a": 6.339, "b": 6.983, "c": 6.787}, "sites": [["Mn", "4c", 0.25, 0.25, 0.25], ["Mn", "4e", 0, 0.25, 0.7125], ["O", "4e", 0, 0.25, 0.4131], ["F", "4e", 0, 0.25, 0.0325], ["F", "8g", 0.25, 0.5456, 0.25]]}}, "values": {"formation_energy_eV_per_atom": -2.643, "energy_above_hull_meV_per_atom": 31, "band_gap_eV": 0.34, "gap_is_direct": true, "least_direct_gap_eV": 0.34, "density_g_per_cm3": 4.24, "volume_Å3_per_atom": 11.94, "magnetic_order": "ferromagnetic", "kind_of_order_is_decided_in_this_method": true, "net_moment_μB_per_formula_unit": 9.0, "dimensions_of_bonding": 3, "is_polar": false, "nearest_neighbours_Å": {"Mn–O": 1.9, "Mn–F": 2.01}, "neighbours": {"Mn1": "2 O at 1.90 Å and 4 F (2 at 2.01 and 2 at 2.15 Å) [MnO₂F₄ octahedron, uneven bonds, angles 78 to 102°]", "Mn2": "1 O at 2.00 Å and 5 F at 2.12 Å [MnOF₅ octahedron, angles 83 to 97°]", "O": "3 Mn (2 at 1.90 and 1 at 2.00 Å)", "F1": "3 Mn (1 at 2.12 and 2 at 2.15 Å)", "F2": "3 Mn (1 at 2.01 and 2 at 2.12 Å)"}, "shortest_distances_of_other_pairs_Å": {"Mn–Mn": 3.12}, "lowest_mixture_of_other_formulas": [{"formula": "MnF2", "space_group": "P4_2/mnm", "share_of_atoms": 0.75, "formation_energy_eV_per_atom": -2.953, "structure_is_from": "the Materials Project"}, {"formula": "MnO2", "space_group": "P4_2/mnm", "share_of_atoms": 0.25, "formation_energy_eV_per_atom": -1.836, "structure_is_from": "the Materials Project"}], "energy_above_that_mixture_meV_per_atom": 31}, "notes_on_the_results": {"notes": ["Through its 2 O and 4 F, Mn1 shares edges with 2 Mn, and corners with 8 Mn (Mn–O/F–Mn 125 to 133°). Through its 1 O and 5 F, Mn2 shares edges with 2 Mn, and corners with 8 Mn (Mn–O/F–Mn 125 to 133°).", "Another structure of this formula, one from the Materials Project in space group Cmcm, lies 2 meV per atom above the crystal, which counts as a tie, and has nearly the same volume.", "Occupations of the d shells' natural orbitals, out of 1 for each spin, with U = 1.7 eV on Mn: Mn1, majority 1.00, 0.99 × 3, 0.54 and minority 0.20, 0.09, 0.08, 0.05, 0.03; Mn2, majority 1.00 × 2, 0.99 × 2, 0.94 and minority 0.09, 0.07, 0.04, 0.03, 0.02.", "The electrons with a U may settle in several states, and this is the lowest that a search found in this cell.", "The band gap is direct, at the zone-boundary point k = (0.5, 0, 0.5). Both edges of the gap belong to the majority spin. The valence bands are as high at a point near k = (0.36, 0, 0.4), to within 0.01 eV. Here k is in the reciprocal axes of the conventional cell."]}, "run_times": {"relaxation_and_ground_state": ["r²SCAN+U single point, 17 runs (spin-polarised): from 8 s (12 atoms, 32 k-points, light settings) to 33 s (12 atoms, 256 k-points) on 4 vCPUs (AMD EPYC), summing to 4.6 min.", "r²SCAN+U single point, 8 runs (spin-polarised): from 8 s (24 atoms, 48 k-points, light settings) to 33 s (48 atoms, 32 k-points, light settings) on 16 vCPUs (AMD EPYC), summing to 1.9 min.", "r²SCAN+U search for the lowest filling of the orbitals, 2 runs (12 atoms, 3×3×3 k-mesh, spin-polarised, light settings): 9 to 13 s each on 4 vCPUs (AMD EPYC).", "r²SCAN+U relaxation, 5 runs (spin-polarised): from 13 s (12 atoms, 5×5×5 k-mesh, 6 steps) to 25 s (24 atoms, 60 k-points, 8 steps) on 16 vCPUs (AMD EPYC), summing to 87 s.", "r²SCAN+U single point with band energies (12 atoms, 256 k-points, bands at 136 k-points, spin-polarised): 17 s on 16 vCPUs (AMD EPYC).", "r²SCAN+U single point with band energies (12 atoms, 256 k-points, bands at 6 k-points, spin-polarised): 20 s on 4 vCPUs (AMD EPYC).", "Together these used 79 vCPU-minutes."]}}